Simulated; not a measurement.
{"formula": "Y6SnTe2Se3", "space_group": "C2/m", "property": "Bader charges", "method": {"name": "r²SCAN+rVV10, with Bader's analysis of the density", "program": "our DFT code", "known_error": "In our tests on over 100 crystals, our DFT code's and VASP's mean charges of an element differed by 0.01 e in the median, and by about 0.3 e at most, in perchlorates, where our DFT code's match a calculation with all the electrons."}, "notes": ["A Bader charge is not an oxidation state: in a salt it's usually smaller, and in an alloy it also counts how the atoms share the space.", "Our own script averages the atoms' charges, and gives any maximum of the density on a bond between two like atoms of a non-metal or metalloid to those atoms.", "Electrons between the atoms, as in an electride, count as an atom's unless the density has a maximum there.", "The values leave out spin–orbit coupling."], "structure": {"cell": {"a": 7.294, "b": 12.608, "c": 7.315, "beta": 109.33}, "sites": [["Y", "4i", 0.2304, 0, 0.7275], ["Y", "8j", 0.2499, 0.3388, 0.7298], ["Sn", "2a", 0, 0, 0], ["Te", "4g", 0, 0.334, 0], ["Se", "2d", 0, 0.5, 0.5], ["Se", "4h", 0, 0.1711, 0.5]], "relaxed_in": "r²SCAN+rVV10", "starting_structure": "a calculated one from the Alexandria database"}, "values": {"mean_charges_e": {"Y": 1.67, "Sn": -2.02, "Te": -1.49, "Se": -1.68}, "mean_basin_volumes_Å3": {"Y": 16.7, "Sn": 40.3, "Te": 39.6, "Se": 32.5}}, "ground_state": {"method": "r²SCAN+rVV10", "program": "our DFT code", "energy_above_hull_meV_per_atom": 25, "magnetic_order": "none"}, "run_times": {"this_property": ["Our DFT code, r²SCAN+rVV10 single point with Bader charges (12 atoms, 288 k-points): 22 s on 16 vCPUs (AMD EPYC)."]}}